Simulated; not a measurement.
{"formula": "YAgZnIn", "space_group": "F-43m", "property": "orbital make-up of the electronic states", "method": {"name": "r²SCAN, with Löwdin's projections of the states", "program": "our DFT code", "known_error": "In our tests on 61 crystals, our DFT code and VASP agreed within 0.05 eV on a centre and 1 point on a share nine times in ten, but another choice of orbitals often changes a share by 10 to 60% of itself, and typically moves a centre by 0.1 eV, or by 0.3 for an early metal's d and 0.7 for a metal's p."}, "notes": ["Our DFT code projects the states on free atoms' orbitals, made orthogonal by Löwdin's method, and our own script averages over energy, so counts and shares are approximate.", "A shell's centre is the mean energy of the middle 80% of its filled states, over all its element's atoms, and its marks are the means around their 10% and 90% points. Its count includes its share of the bonds, so a formally empty shell has one too.", "In our tests against measurement (in arXiv:1505.05245 and arXiv:2007.11150), r²SCAN put the d states of Zn and Cd 1.6 to 3.2 eV too high.", "Energies are from the Fermi level, and states are counted down to −12 eV, or −17 for Y 4d, Zn 3d, In 5s and In 5p. A shell may have gaps between its marks, so its centre is a mean and needn't be a level. Weight in a distant band can pull a mark far out, and the centre too.", "Densities of states are of both spins, and are converged to about 5%, except beside narrow peaks and in dips. Those at the Fermi level are averaged over about 0.1 eV, so beside a steep edge they take in its tail.", "The rest of the states lies in shells that aren't named, such as most elements' outer s, or in no orbital, as between the atoms. Most metals' empty p shells aren't projected on, so their neighbours' counts and shares take in part of that weight.", "The d shell of Y is wide enough to take in part of the neighbours' states, so its weight in the filled states and at the Fermi level can be too high.", "These states are calculated without spin–orbit coupling, which would split In 5p."], "structure": {"cell": {"a": 6.88}, "sites": [["Y", "4a", 0, 0, 0], ["Ag", "4c", 0.25, 0.25, 0.25], ["Zn", "4d", 0.75, 0.75, 0.75], ["In", "4b", 0.5, 0.5, 0.5]], "relaxed_in": "r²SCAN", "starting_structure": "a calculated one from the Alexandria database"}, "values": {"filled_shells": {"Y 4d": {"electrons_per_atom": 2.6, "centre_eV": -2.67, "lower_mark_eV": -6.6, "upper_mark_eV": -0.6}, "Ag 4d": {"electrons_per_atom": 9.7, "centre_eV": -5.7, "lower_mark_eV": -6.2, "upper_mark_eV": -4.9}, "Zn 3d": {"electrons_per_atom": 9.9, "centre_eV": -7.92, "lower_mark_eV": -8.1, "upper_mark_eV": -7.8}, "In 5s": {"electrons_per_atom": 1.2, "centre_eV": -6.53, "lower_mark_eV": -8.5, "upper_mark_eV": -2.9}, "In 5p": {"electrons_per_atom": 2.9, "centre_eV": -3.07, "lower_mark_eV": -6.4, "upper_mark_eV": -1.0}}, "states_at_the_fermi_level_per_eV_per_atom": 0.28, "mean_states_per_eV_per_atom_in_ranges_from_the_fermi_level": {"−1.5 to 0 eV": 0.32, "−0.3 to 0 eV": 0.25, "0 to 0.3 eV": 0.36, "0 to 1.5 eV": 0.39}, "shares_at_the_fermi_level_percent": {"Y 4d": 49, "In 5p": 21, "Ag 4d": 3, "In 5s": 2, "Zn 3d": 1, "the rest": 25}, "states_at_the_fermi_level_per_eV_per_atom_of_its_element": {"Y 4d": 0.54, "Ag 4d": 0.03, "Zn 3d": 0.007, "In 5s": 0.025, "In 5p": 0.23}}, "ground_state": {"method": "r²SCAN", "program": "our DFT code", "energy_above_hull_meV_per_atom": 61, "magnetic_order": "none"}, "notes_on_the_results": {"notes": ["Within 1.5 eV of the Fermi level the density of states, per eV and atom and averaged over about 0.1 eV, is highest (0.59) at −1.45 eV. Within 1.5 eV of the Fermi level it is lowest (0.12) at +0.70 eV."]}, "run_times": {"this_property": ["Our DFT code, r²SCAN single point with density of states (4 atoms, 9×9×9 k-mesh, 17×17×17 k-mesh for the density of states): 16 s on 4 vCPUs (AMD EPYC)."]}}